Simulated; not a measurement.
{"formula": "MnCo2Ga4", "space_group": "P4/mmm", "property": "relaxed structure and formation energy", "method": {"name": "r²SCAN", "program": "dft", "known_error": "On magnetic metals in our tests, it missed measured formation enthalpies by 0.08 eV per atom and volumes by 2% on average. Its competing phases and elements may have used one too. Put on one zero, their energies agreed within 0.13 meV per atom in nine of ten, but about one magnetic run in fifty ended in another state."}, "notes": ["A learned potential took the relaxation's first steps, and DFT finished it. No distortion of lower symmetry was looked for, except any that an order of spins or orbitals brings, so the crystal may be unstable against one.", "The hull is built from a list of measured and predicted phases of these elements, in the same method. Most of those were relaxed by a learned potential and then loosely by DFT, which in a few left the potential's cell as it was.", "In our tests the cohesive energies of 22 transition metals missed by 0.4 eV per atom on average, and a compound carries its elements' errors in proportion.", "The states at the Fermi level are averaged over about 0.1 eV.", "A label such as Co1 counts that element's sites, in the structure's order.", "The formation energy is relative to antiferromagnetic δ-Mn (lower in r²SCAN than its usual form), ferromagnetic fcc Co (lower in r²SCAN than its usual form) and α-Ga.", "Our list of phases has no other structure of this formula, so none was compared.", "r²SCAN puts the magnetic metals Cr, Fe and Co too low in energy beside many of their compounds, so one that has been made can seem unstable, most of all where that element is among its competing phases. In our tests, the formation energies of CoSb, Co₂P, Zr₂Co, HfCo₂, FeGe, FeSi and Cr₃Si lay about 0.1 to 0.2 eV per atom above measured ones, but those of Pt's alloys with Cr or Fe (CrPt₃, FePt, FePt₃ and Fe₃Pt) lay about as far below.", "r²SCAN can give a metal moments that are too large, or that the real one lacks, and can choose the wrong order."], "caution": "Some of these results are doubtful; see the notes after them.", "structure": {"cell": {"a": 4.041, "c": 5.855}, "sites": [["Mn", "1a", 0, 0, 0], ["Co", "1b", 0, 0, 0.5], ["Co", "1c", 0.5, 0.5, 0], ["Ga", "4i", 0, 0.5, 0.2703]], "relaxed_in": "r²SCAN", "before_relaxation": {"source": "a calculated one from the Alexandria database", "space_group": "P4/mmm", "cell": {"a": 4.017, "c": 5.912}, "sites": [["Mn", "1a", 0, 0, 0], ["Co", "1b", 0, 0, 0.5], ["Co", "1c", 0.5, 0.5, 0], ["Ga", "4i", 0, 0.5, 0.2685]]}}, "values": {"formation_energy_eV_per_atom": -0.19, "energy_above_hull_meV_per_atom": 31, "cohesive_energy_eV_per_atom": 3.62, "band_gap_eV": 0.0, "states_at_fermi_level_per_eV_per_atom": 0.34, "unenhanced_sommerfeld_coefficient_mJ_per_K2_per_mol_of_atoms": 0.8, "density_g_per_cm3": 7.85, "volume_Å3_per_atom": 13.66, "magnetic_order": "antiferromagnetic", "kind_of_order_is_decided_in_this_method": false, "net_moment_μB_per_formula_unit": 0.0, "dimensions_of_bonding": 3, "is_polar": false, "nearest_neighbours_Å": {"Co–Ga": 2.43, "Mn–Ga": 2.57}, "neighbours": {"Mn": "8 Ga at 2.57 Å and 6 Co (4 at 2.86 and 2 at 2.93 Å)", "Co1": "8 Ga at 2.43 Å and 2 Mn at 2.93 Å", "Co2": "8 Ga at 2.57 Å and 4 Mn at 2.86 Å [cuboctahedron]", "Ga": "4 Co (2 at 2.43 and 2 at 2.57 Å), 2 Mn at 2.57 Å and 5 Ga (1 at 2.69 and 4 at 2.86 Å)"}, "lowest_mixture_of_other_formulas": [{"formula": "CoGa2", "space_group": "P4/mmm", "share_of_atoms": 0.714, "formation_energy_eV_per_atom": -0.204, "structure_is_by_analogy": true}, {"formula": "Mn2CoGa", "space_group": "Cmcm", "share_of_atoms": 0.191, "formation_energy_eV_per_atom": -0.277, "structure_is_from": "our own calculations"}, {"formula": "MnGa", "space_group": "P4/mmm", "share_of_atoms": 0.095, "formation_energy_eV_per_atom": -0.236, "structure_is_from": "the Materials Project"}], "energy_above_that_mixture_meV_per_atom": 31}, "notes_on_the_results": {"notes": ["The relaxed crystal is itself among the listed phases, one from Alexandria.", "The magnetic order is undecided, since the lowest states are too close to rank with confidence.", "In its magnetic order, a distortion strains the crystal by up to 1.6%, which is averaged out in the structure that is given."]}, "run_times": {"relaxation_and_ground_state": ["The learned potential PET-OMat, first guess at the structure, which DFT may not use (7 atoms): 7 s on 4 vCPUs (Intel Xeon).", "r²SCAN single point, 19 runs (spin-polarised): from 6 s (7 atoms, 384 k-points, light settings) to 3.5 min (28 atoms, 294 k-points) on 4 vCPUs, summing to 15 min.", "r²SCAN single point, 4 runs (spin-polarised, light settings): from 7 s (14 atoms, 200 k-points) to 60 s (14 atoms, 192 k-points) on 16 vCPUs, summing to 2.4 min.", "r²SCAN relaxation, 6 runs (spin-polarised): from 16 s (7 atoms, 392 k-points, 6 steps) to 3.6 min (28 atoms, 100 k-points, 6 steps) on 4 vCPUs, summing to 6.5 min.", "r²SCAN single point, 6 runs (spin-polarised): from 32 s (7 atoms, 96 k-points) to 3.0 min (14 atoms, 196 k-points, light settings) on 4 vCPUs, summing to 9.0 min.", "r²SCAN single point with band energies (14 atoms, 588 k-points, bands at 189 k-points, spin-polarised): 66 s on 4 vCPUs (AMD EPYC 9R45).", "Together these used 2.7 vCPU-hours."]}}